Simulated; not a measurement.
{"material": "W(110) on LaOCl(001) (matlockite structure)", "family": "metal films on oxides and halides", "design": {"metal": "W(110)", "substrate": "LaOCl(001)"}, "interface": "W(110) on LaOCl(001) (matlockite structure)", "metal_structure": "bcc", "model": "A clean film on a clean face, at 0 K. It is strained to a common cell with at least six of its atoms to a layer, and never to a smaller one or a multiple of that, even where the two lattices match, so it usually meets the face at many different sites. The work of adhesion is the work to part them, or twice the metal's surface energy if that is less. The contact angle follows from it by the Young–Dupré equation.", "method": "r²SCAN+rVV10 with PAW at 450 eV, in the DFT code. The learned potential PET-MAD searched for the face's reconstruction and the film's placing, and DFT relaxed the lowest that it found, with the ceramic's lower half held and the film's outer layers rigid. There is no dipole correction. Each material's crystal and surface energy, and an insulator's band edges, were calculated once beforehand, and aren't among this design's timed runs.", "check_against_measurements": {"summary": "The work of adhesion was compared with published wetting, mostly read at second hand (Harding 1970, Ogino 1973, Li 1992, Gladkikh 2015, and others). Nearly all is of liquid drops, whose works were divided by 0.78, the median ratio of the liquids' measured tensions to the calculated surface energies. On 46 pairs, changes were 0.73 J/m² off, against 0.84 for predicting none, but changes of substrate alone were no better than predicting none, and Fe, Co and Ni on silica came out about 1 J/m² too low. So the least change is supported only for a change of metal. A single contact angle, fitted to all pairs, does better, at 0.60. Pairs that reacted in the laboratory were left out, though some are allowed here, such as Ti on MgO. The angle was not scored, and the height and the barrier are unchecked. Three pairs that were found later, on Y₂O₃ and BaTiO₃, were missed by 0.4 to 0.6 J/m², and leave those figures nearly as they are. Only 16 of the listed crystals were compared, so the rest are unchecked, as are films of Sb, Bi and compounds.", "properties": {"work of adhesion": {"bar": "missed, with an error in a change of 0.73 J/m² where at most 0.45 was allowed, and 73% of signs right where 80% were needed", "least_change_taken_as_resolved": "0.8 J/m²"}}, "failed": {"a work of adhesion's change between two substrates": "an error in a change of 0.68 J/m², against a bar of 0.45 and 0.60 for predicting no change"}}, "work_of_adhesion_J_per_m2": 0.6, "work_to_part_J_per_m2": 0.6, "work_to_part_before_sides_relax_J_per_m2": 0.72, "work_to_part_by_PET_MAD_J_per_m2": 0.22, "given_back_as_sides_relax_J_per_m2": {"film": 0.05, "ceramic": 0.07}, "contact_angle_degrees": 148, "metal_surface_energy_J_per_m2": 3.91, "ceramic_surface_energy_mean_of_both_faces_J_per_m2": 0.38, "first_layer_above_highest_ceramic_atom_angstrom": 2.32, "first_layer_to_nearest_ceramic_atom": {"W–Cl": {"least_angstrom": 2.57, "mean_angstrom": 2.93, "film_atoms": 12, "film_atoms_near_the_least": 8, "near_means_within_angstrom": 0.35}, "W–La": {"least_angstrom": 3.87, "mean_angstrom": 4.11, "film_atoms": 12, "film_atoms_near_the_least": 7, "near_means_within_angstrom": 0.35}, "W–O": {"least_angstrom": 4.96, "mean_angstrom": 5.1, "film_atoms": 12, "film_atoms_near_the_least": 12, "near_means_within_angstrom": 0.35}}, "in_the_top_angstrom_of_a_cell_of_the_bare_face": "1 Cl", "area_angstrom2": 84.1, "film_principal_strains": [0.0257, -0.0329], "angle_as_laid_between_film_shortest_in_plane_bond_and_face_shortest_repeat_degrees": 7.1, "k_mesh": [3, 3, 1], "electron_barrier_with_HSE06_edges_eV": 1.61, "ceramic_HSE06_gap_on_its_mesh_eV": 5.64, "barrier_range_over_the_middle_atoms_eV": 0.16, "barrier_definition": "The bulk's HSE06 conduction edge, lined up on the electrostatic potential at the slab's middle atoms, less the slab's r²SCAN+rVV10 Fermi level. The range is the span of those atoms' line-ups. That span is between single sites of a thin, relaxed slab, and isn't the mean's error. In 173 test designs the innermost atoms alone moved the mean by at most about 0.25 eV.", "bulk_HSE06_and_r2SCAN_edges_seconds_on_16_CPUs": 13, "crystals": ["LaOCl is indexed in P4/nmm, with a = 4.102 Å, c = 6.897 Å, as DFT relaxed it. It started from the Crystallography Open Database's entry 2101549, which PET-MAD relaxed first."], "structure_relaxed_by_PET_MAD": {"cell_angstrom": [[4.102, 8.203, 0.0], [-8.203, 4.102, 0.0], [0.0, 0.0, 32.18]], "elements": ["Cl", "Cl", "Cl", "Cl", "Cl", "La", "La", "La", "La", "La", "O", "O", "O", "O", "O", "O", "O", "O", "O", "O", "La", "La", "La", "La", "La", "Cl", "Cl", "Cl", "Cl", "Cl", "Cl", "Cl", "Cl", "Cl", "Cl", "La", "La", "La", "La", "La", "O", "O", "O", "O", "O", "O", "O", "O", "O", "O", "La", "La", "La", "La", "La", "Cl", "Cl", "Cl", "Cl", "Cl", "W", "W", "W", "W", "W", "W", "W", "W", "W", "W", "W", "W", "W", "W", "W", "W", "W", "W", "W", "W", "W", "W", "W", "W", "W", "W", "W", "W", "W", "W", "W", "W", "W", "W", "W", "W", "W", "W", "W", "W", "W", "W", "W", "W", "W", "W", "W", "W"], "positions_angstrom": [[-2.052, 4.1, 5.5], [-2.052, 8.202, 5.5], [-6.153, 4.1, 5.5], [2.05, 4.1, 5.5], [2.05, 8.202, 5.5], [-4.103, 6.151, 6.896], [-4.103, 10.253, 6.896], [-0.002, 2.05, 6.896], [-0.002, 6.151, 6.896], [-0.002, 10.253, 6.896], [-4.103, 4.1, 8.108], [-4.103, 8.202, 8.108], [4.1, 8.202, 8.108], [-0.002, 4.1, 8.108], [-0.002, 8.202, 8.108], [-2.052, 6.151, 8.108], [-2.052, 10.253, 8.108], [-6.154, 6.151, 8.108], [2.049, 6.151, 8.108], [-2.052, 2.05, 8.108], [-2.052, 4.1, 9.319], [-2.052, 8.202, 9.319], [-6.154, 4.1, 9.319], [2.049, 4.1, 9.319], [2.049, 8.202, 9.319], [-4.102, 6.152, 10.651], [-4.102, 10.254, 10.651], [0.0, 2.051, 10.651], [0.0, 6.152, 10.651], [-4.102, 2.051, 10.651], [-2.072, 4.083, 12.5], [-2.04, 8.209, 12.507], [-6.162, 4.075, 12.516], [2.059, 4.087, 12.498], [2.058, 8.206, 12.511], [-4.104, 6.133, 13.803], [-4.086, 10.25, 13.826], [-0.013, 2.016, 13.811], [0.008, 6.144, 13.794], [-0.004, 10.235, 13.837], [-4.107, 4.075, 15.066], [-4.083, 8.194, 15.024], [4.11, 8.184, 15.155], [-0.013, 4.077, 14.982], [0.002, 8.192, 15.075], [-2.044, 6.14, 15.031], [-2.055, 10.245, 15.124], [-6.167, 6.11, 15.031], [2.07, 6.153, 15.015], [-2.045, 2.022, 15.084], [-2.052, 4.102, 16.234], [-2.043, 8.167, 16.256], [-6.135, 4.104, 16.305], [2.039, 4.077, 16.195], [2.047, 8.174, 16.294], [-4.136, 6.189, 17.44], [-4.328, 10.029, 17.748], [0.015, 2.3, 17.677], [0.112, 6.031, 17.448], [0.036, 10.199, 17.617], [-4.912, 8.664, 19.989], [-2.765, 12.754, 20.06], [-5.171, 11.447, 19.985], [-7.633, 10.064, 19.936], [-3.117, 15.554, 19.979], [-5.502, 14.094, 19.991], [-7.968, 12.778, 19.968], [-10.328, 11.463, 20.071], [-5.906, 16.882, 20.085], [-8.215, 15.545, 19.944], [-2.479, 10.065, 20.048], [-0.416, 14.126, 19.914], [-3.505, 7.988, 22.199], [-1.437, 12.114, 22.196], [-3.838, 10.729, 22.205], [-6.224, 9.369, 22.184], [-1.785, 14.842, 22.194], [-4.188, 13.474, 22.196], [-6.575, 12.097, 22.18], [-8.953, 10.749, 22.201], [-4.511, 16.212, 22.199], [-6.917, 14.83, 22.186], [-9.294, 13.485, 22.189], [-7.261, 17.562, 22.201], [-4.863, 8.684, 24.444], [-2.812, 12.785, 24.444], [-5.205, 11.418, 24.444], [-7.597, 10.051, 24.444], [-3.154, 15.52, 24.444], [-5.546, 14.153, 24.444], [-7.939, 12.785, 24.444], [-10.332, 11.418, 24.444], [-5.888, 16.887, 24.444], [-8.281, 15.52, 24.444], [-2.47, 10.051, 24.444], [-0.42, 14.153, 24.444], [-3.496, 8.0, 26.68], [-1.445, 12.102, 26.68], [-3.838, 10.735, 26.68], [-6.23, 9.368, 26.68], [-1.787, 14.836, 26.68], [-4.179, 13.469, 26.68], [-6.572, 12.102, 26.68], [-8.964, 10.735, 26.68], [-4.521, 16.203, 26.68], [-6.914, 14.836, 26.68], [-9.306, 13.469, 26.68], [-7.255, 17.57, 26.68]]}, "structure_relaxed_by_DFT": {"cell_angstrom": [[4.102, 8.203, 0.0], [-8.203, 4.102, 0.0], [0.0, 0.0, 32.18]], "elements": ["Cl", "Cl", "Cl", "Cl", "Cl", "La", "La", "La", "La", "La", "O", "O", "O", "O", "O", "O", "O", "O", "O", "O", "La", "La", "La", "La", "La", "Cl", "Cl", "Cl", "Cl", "Cl", "Cl", "Cl", "Cl", "Cl", "Cl", "La", "La", "La", "La", "La", "O", "O", "O", "O", "O", "O", "O", "O", "O", "O", "La", "La", "La", "La", "La", "Cl", "Cl", "Cl", "Cl", "Cl", "W", "W", "W", "W", "W", "W", "W", "W", "W", "W", "W", "W", "W", "W", "W", "W", "W", "W", "W", "W", "W", "W", "W", "W", "W", "W", "W", "W", "W", "W", "W", "W", "W", "W", "W", "W", "W", "W", "W", "W", "W", "W", "W", "W", "W", "W", "W", "W"], "positions_angstrom": [[-2.052, 4.1, 5.5], [-2.052, 8.202, 5.5], [-6.153, 4.1, 5.5], [2.05, 4.1, 5.5], [2.05, 8.202, 5.5], [-4.103, 6.151, 6.896], [-4.103, 10.253, 6.896], [-0.002, 2.05, 6.896], [-0.002, 6.151, 6.896], [-0.002, 10.253, 6.896], [-4.103, 4.1, 8.108], [-4.103, 8.202, 8.108], [4.1, 8.202, 8.108], [-0.002, 4.1, 8.108], [-0.002, 8.202, 8.108], [-2.052, 6.151, 8.108], [-2.052, 10.253, 8.108], [-6.154, 6.151, 8.108], [2.049, 6.151, 8.108], [-2.052, 2.05, 8.108], [-2.052, 4.1, 9.319], [-2.052, 8.202, 9.319], [-6.154, 4.1, 9.319], [2.049, 4.1, 9.319], [2.049, 8.202, 9.319], [-4.102, 6.152, 10.651], [-4.102, 10.254, 10.651], [0.0, 2.051, 10.651], [0.0, 6.152, 10.651], [-4.102, 2.051, 10.651], [-2.076, 4.083, 12.474], [-2.05, 8.203, 12.48], [-6.168, 4.076, 12.487], [2.048, 4.084, 12.47], [2.049, 8.203, 12.484], [-4.116, 6.13, 13.798], [-4.11, 10.244, 13.807], [-0.022, 2.017, 13.802], [-0.014, 6.135, 13.788], [-0.015, 10.234, 13.817], [-4.12, 4.064, 15.031], [-4.106, 8.194, 14.993], [4.09, 8.176, 15.116], [-0.029, 4.071, 14.963], [-0.019, 8.198, 15.039], [-2.063, 6.136, 15.008], [-2.077, 10.24, 15.075], [-6.183, 6.108, 15.0], [2.047, 6.148, 14.978], [-2.06, 2.022, 15.046], [-2.066, 4.082, 16.235], [-2.068, 8.179, 16.238], [-6.153, 4.09, 16.274], [2.024, 4.075, 16.196], [2.026, 8.168, 16.259], [-4.149, 6.171, 17.363], [-4.318, 10.058, 17.669], [0.008, 2.233, 17.612], [0.078, 6.049, 17.376], [0.004, 10.215, 17.566], [-4.883, 8.692, 19.962], [-2.773, 12.788, 20.045], [-5.167, 11.441, 19.986], [-7.637, 10.068, 19.924], [-3.125, 15.552, 19.962], [-5.492, 14.142, 20.0], [-7.941, 12.804, 19.97], [-10.317, 11.455, 20.056], [-5.889, 16.894, 20.063], [-8.222, 15.543, 19.928], [-2.472, 10.066, 20.047], [-0.394, 14.162, 19.9], [-3.489, 8.002, 22.172], [-1.424, 12.133, 22.161], [-3.824, 10.75, 22.182], [-6.218, 9.371, 22.144], [-1.769, 14.864, 22.148], [-4.174, 13.479, 22.182], [-6.56, 12.112, 22.147], [-8.943, 10.757, 22.174], [-4.499, 16.224, 22.175], [-6.904, 14.849, 22.156], [-9.29, 13.491, 22.163], [-7.251, 17.576, 22.17], [-4.85, 8.698, 24.41], [-2.8, 12.8, 24.41], [-5.192, 11.432, 24.41], [-7.585, 10.065, 24.41], [-3.141, 15.534, 24.41], [-5.534, 14.167, 24.41], [-7.926, 12.8, 24.41], [-10.319, 11.432, 24.41], [-5.876, 16.901, 24.41], [-8.268, 15.534, 24.41], [-2.458, 10.065, 24.41], [-0.407, 14.167, 24.41], [-3.483, 8.014, 26.645], [-1.432, 12.116, 26.645], [-3.825, 10.749, 26.645], [-6.218, 9.382, 26.645], [-1.774, 14.85, 26.645], [-4.167, 13.483, 26.645], [-6.559, 12.116, 26.645], [-8.952, 10.749, 26.645], [-4.509, 16.217, 26.645], [-6.901, 14.85, 26.645], [-9.294, 13.483, 26.645], [-7.243, 17.585, 26.645]]}, "run_times": ["search of a film's placings with PET-MAD (108 atoms): 77 s on 16 vCPUs (AMD EPYC).", "r²SCAN+rVV10 relaxation of a slab, 5 runs (48 to 108 atoms): 38 to 312 s each on 16 vCPUs (AMD EPYC, Intel Xeon).", "r²SCAN+rVV10 levels of a slab (108 atoms): 105 s on 16 vCPUs (AMD EPYC)."]}